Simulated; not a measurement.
{"formula": "Sr2Pt3GaGe4", "space_group": "P-4m2", "property": "electric field gradients and quadrupole couplings", "method": {"name": "r²SCAN", "program": "dft", "known_error": "These runs use's own PAW data, which differ from the ground state's."}, "notes": ["The gradients are for atoms at rest. Vzz is the tensor's principal value of largest size. A coupling is the size of eQVzz/h, for the isotope's tabulated quadrupole moment Q (Stone, IAEA, INDC(NDS)-0833, 2021). A site's number counts its element's sites in the structure's order.", "Spin–orbit coupling is left out, which can move the gradients at and beside Pt. In our tests it moved some heavy elements' by next to nothing, and Bi's in Bi₂Se₃ by over half."], "caution": "Some of these results are doubtful; see the notes after them.", "values": {"sites": {"Sr": {"Vzz_1e21_V_per_m2": 2.15, "asymmetry": 0.98, "isotope": "87Sr", "quadrupole_coupling_size_MHz": 15.9, "highest_NQR_line_MHz": 2.43}, "Pt1": {"Vzz_1e21_V_per_m2": -6.01, "asymmetry": 0.0, "Vzz_axis": "along c"}, "Pt2": {"Vzz_1e21_V_per_m2": -4.63, "asymmetry": 0.04, "Vzz_axis": "along c (towards a neighbouring Ge)"}, "Ga": {"Vzz_1e21_V_per_m2": -6.04, "asymmetry": 0.0, "isotope": "69Ga", "quadrupole_coupling_size_MHz": 25.0, "highest_NQR_line_MHz": 12.5}, "Ge1": {"Vzz_1e21_V_per_m2": -7.05, "asymmetry": 0.0, "isotope": "73Ge", "quadrupole_coupling_size_MHz": 33.4, "highest_NQR_line_MHz": 5.57}, "Ge2": {"Vzz_1e21_V_per_m2": -5.62, "asymmetry": 0.0, "isotope": "73Ge", "quadrupole_coupling_size_MHz": 26.6, "highest_NQR_line_MHz": 4.44}, "Ge3": {"Vzz_1e21_V_per_m2": 2.53, "asymmetry": 0.51, "isotope": "73Ge", "quadrupole_coupling_size_MHz": 12.0, "highest_NQR_line_MHz": 1.95}}}, "structure": {"cell": {"a": 4.385, "c": 10.348}, "sites": [["Sr", "2g", 0, 0.5, 0.2518], ["Pt", "1a", 0, 0, 0], ["Pt", "2g", 0, 0.5, 0.6198], ["Ga", "1b", 0.5, 0.5, 0], ["Ge", "1c", 0.5, 0.5, 0.5], ["Ge", "1d", 0, 0, 0.5], ["Ge", "2g", 0, 0.5, 0.8627]], "relaxed_in": "r²SCAN", "starting_structure": "a calculated one from the Alexandria database"}, "ground_state": {"method": "r²SCAN", "program": "dft", "energy_above_hull_meV_per_atom": 25, "magnetic_order": "none"}, "notes_on_the_results": {"notes": ["At Pt2, a coarser mesh of k-points changes the gradient by 6%.", "By Löwdin's projections in the DFT code, Pt1's d orbitals hold 9.05 electrons, and dxy + dx²−y² − (dxz + dyz)/2 − dz² is 0.00, with z along the axis of Vzz; Pt2's d orbitals hold 8.96 electrons, and dxy + dx²−y² − (dxz + dyz)/2 − dz² is −0.07, with z along the axis of Vzz. These counts move charge from anions to cations, so they compare only between sites with like neighbours, and to about 0.03 electron. A positive imbalance makes Vzz more positive, but uneven p orbitals, which aren't counted, often outweigh it.", "The gradient at Pt1 and Pt2 is what is left of large parts that cancel.", "At Sr, Ga, Ge1, Ge2 and Ge3, a coarser mesh of k-points may change the gradient by up to a quarter, or by 0.04 × 10²¹ V/m² where it is small.", "We haven't compared a gradient at Pt1 and Pt2 with measurement, so the known error doesn't cover it.", "Where the asymmetry is near 1, Vzz's sign and axis say little."]}, "run_times": {"this_property": ["r²SCAN single point with electric field gradients (10 atoms, 1,960 k-points): 60 s on 4 vCPUs (Intel Xeon).", "r²SCAN single point with electric field gradients on a coarser k-mesh as a check (10 atoms, 968 k-points): 42 s on 4 vCPUs (Intel Xeon).", "r²SCAN single point (10 atoms, 432 k-points): 37 s on 4 vCPUs (AMD EPYC).", "Together these used 9.3 vCPU-minutes."]}}